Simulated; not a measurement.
{"formula": "CaF2", "space_group": "Fm-3m", "property": "the optical frequencies, with the atoms that move in each", "method": {"name": "lattice dynamics at Γ, starting from the crystal as relaxed in LDA", "program": "our DFT code", "run_in": "LDA", "as_run": ["Our DFT code calculated the vibrations at Γ by perturbation theory in LDA, for the relaxed crystal."], "in_general": "The harmonic frequencies at the zone centre of the primitive cell are calculated in the ground state's own method and magnetic order, for a metal or an insulator. They leave out the longitudinal shift, anharmonicity and the rest of the zone, so they can't show that a crystal is stable. Against 15 or more crystals' measurements, r²SCAN's and HSE06's highest frequency was typically 2 or 3% off, more if soft. Our DFT code gives the force constants, or VASP the forces on displaced atoms, from which our own scripts take them. The scripts impose the crystal's symmetry and the acoustic sum rule, and find the modes."}, "notes": ["Our DFT code calculated the vibrations at Γ by perturbation theory in LDA, for the relaxed crystal."], "structure": {"cell": {"a": 5.326}, "sites": [["Ca", "4a", 0, 0, 0], ["F", "8c", 0.25, 0.25, 0.25]], "relaxed_in": "LDA", "starting_structure": "a measured one from the Crystallography Open Database"}, "values": {"lowest_optical_vibration_at_Γ_in_cm⁻¹": 278, "highest_vibration_at_Γ_without_the_longitudinal_shift_in_cm⁻¹": 339}, "notes_on_the_results": {"notes": ["Optical vibrations at Γ in cm⁻¹, each with the element that has the largest share of its kinetic energy: 278 (×3, 51% F), 339 (×3, 100% F). In a polar crystal these are the transverse frequencies.", "Each element's frequency in cm⁻¹, if one of its atoms moved in every primitive cell, all in step, with the other atoms held, as a root mean square over sites and directions: Ca 194 and F 278. That leaves out the forces between an atom and its own copies, the nearest 3.8 Å away, so an atom that moved alone could be far faster. The root mean square of all the frequencies at Γ, with the three acoustic ones as zero, is 253 cm⁻¹."]}, "run_times": {"this_calculation": ["Our DFT code, LDA DFPT Γ-point phonons with their ground state (3 atoms, 6×6×6 k-mesh): 2 s on 4 vCPUs (Intel Xeon)."]}}